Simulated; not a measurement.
{"formula": "AuIn3Sn", "space_group": "C2/m", "property": "Mössbauer parameters", "of": {"nucleus": "119Sn"}, "method": {"name": "r²SCAN", "program": "dft", "known_error": "In our tests its isomer shifts missed 27 measured ones by 0.12 mm/s on average, and its splittings were typically a quarter off, and too large for tin(II)."}, "notes": ["The parameters are for atoms at rest. Velocities are for the γ ray of 23.87 keV. The splitting has the sign of eQVzz, for the excited level's tabulated quadrupole moment Q of −132 mb (Stone, IAEA, INDC(NDS)-0833, 2021).", "The isomer shift is against CaSnO₃ or SnO₂, from the density at the nucleus by a straight line that is fitted to the measured shifts of 27 sites. How well it ranks similar crystals hasn't been tested.", "Spin–orbit coupling is left out, which can move the gradients at and beside Au, In and Sn. In our tests it moved some heavy elements' by next to nothing, and Bi's in Bi₂Se₃ by over half.", "The remaining notes are on the crystal's structure and ground state.", "r²SCAN puts grey tin, the reference for Sn, about 0.1 eV per atom too far below white tin, the metal (against the real difference in Mehl et al., arXiv:2010.07168). So a metal's formation energy can be about 0.1 eV too high for each Sn atom, as our fit to measured intermetallics also finds, with a wide scatter. That changes its energy above the hull only where elemental Sn is a competing phase."], "structure": {"cell": {"a": 10.88, "b": 8.909, "c": 6.638, "beta": 127.11}, "sites": [["Au", "4i", 0.2428, 0, 0.358], ["In", "4i", 0.4507, 0, 0.2196], ["In", "8j", 0.2273, 0.303, 0.2488], ["Sn", "4i", 0.0628, 0, 0.8096]], "relaxed_in": "r²SCAN", "starting_structure": "a calculated one from the Alexandria database"}, "values": {"sites": {"Sn": {"isomer_shift_mm_per_s": 2.65, "quadrupole_splitting_mm_per_s": 0.51, "Vzz_1e21_V_per_m2": -6.0, "asymmetry": 0.44, "Vzz_axis": "along a"}}}, "ground_state": {"method": "r²SCAN", "program": "dft", "energy_above_hull_meV_per_atom": 123, "magnetic_order": "none"}, "notes_on_the_results": {"notes": ["By Löwdin's projections, Sn's valence shell holds 1.60 s and 2.40 p electrons, of which the p orbital along the axis of Vzz holds 0.84 electrons, and the two across it 0.78 each on average. These counts move charge from anions to cations, so they compare only between sites with like neighbours, and to about 0.03 electron. In our tests an imbalance of under 0.2 electron followed the gradient poorly. In a few test crystals an s electron was worth about +3.6 mm/s of shift, and a p electron −0.4."]}, "run_times": {"this_property": ["r²SCAN single point with electric field gradients, 2 runs (10 atoms): 21 s (810 k-points) and 27 s (1,600 k-points) on 16 vCPUs (AMD EPYC).", "r²SCAN single point (10 atoms, 360 k-points): 19 s on 16 vCPUs (AMD EPYC).", "Together these used 18 vCPU-minutes."]}}